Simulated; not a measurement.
{"formula": "CaIrZnAl", "space_group": "Cmc2_1", "property": "Mössbauer parameters", "of": {"nucleus": "193Ir"}, "method": {"name": "r²SCAN", "program": "dft", "known_error": "These runs use's own PAW data, which differ from the ground state's."}, "notes": ["Spin–orbit coupling is left out, which can move the gradients at and beside Ir. In our tests it moved some heavy elements' by next to nothing, and Bi's in Bi₂Se₃ by over half."], "structure": {"cell": {"a": 4.059, "b": 10.615, "c": 7.301}, "sites": [["Ca", "4a", 0, 0.0548, 0], ["Ir", "4a", 0, 0.2226, 0.491], ["Zn", "4a", 0, 0.3435, 0.1881], ["Al", "4a", 0, 0.3228, 0.8061]], "relaxed_in": "r²SCAN", "starting_structure": "a calculated one from the Open Quantum Materials Database"}, "values": {"sites": {"Ir": {"isomer_shift_mm_per_s": 1.29, "quadrupole_splitting_mm_per_s": -0.8, "Vzz_1e21_V_per_m2": -4.97, "asymmetry": 0.55, "Vzz_axis": "along c"}}}, "ground_state": {"method": "r²SCAN", "program": "dft", "energy_above_hull_meV_per_atom": 86, "magnetic_order": "none"}, "notes_on_the_results": {"notes": ["The parameters are for atoms at rest. Velocities are for the γ ray of 73 keV. The splitting has the sign of eQVzz, for the ground level's tabulated quadrupole moment Q of +751 mb (Stone, IAEA, INDC(NDS)-0833, 2021).", "At Ir, a coarser mesh of k-points changes the quadrupole splitting by 0.04 mm/s.", "By Löwdin's projections in the DFT code, Ir's d orbitals hold 8.43 electrons, and dxy + dx²−y² − (dxz + dyz)/2 − dz² is +0.05, with z along the axis of Vzz. These counts move charge from anions to cations, so they compare only between sites with like neighbours, and to about 0.03 electron. A positive imbalance makes Vzz more positive, but uneven p orbitals, which aren't counted, often outweigh it.", "The isomer shift is against Ir metal, from the density at the nucleus by a straight line that is fitted to the measured shifts of 7 sites. So few sites make the known error itself unsure, and five of them are complex ions, which we calculated in salts of our own choice."]}, "run_times": {"this_property": ["r²SCAN single point with electric field gradients (8 atoms, 2,700 k-points): 93 s on 4 vCPUs (Intel Xeon).", "r²SCAN single point with electric field gradients on a coarser k-mesh as a check (8 atoms, 1,344 k-points): 73 s on 4 vCPUs (Intel Xeon).", "r²SCAN single point (8 atoms, 540 k-points): 63 s on 4 vCPUs (Intel Xeon).", "Together these used 15 vCPU-minutes."]}}